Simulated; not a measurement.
{"formula": "SrCu2Au3", "space_group": "P6/mmm", "property": "orbital make-up of the electronic states", "method": {"name": "r²SCAN, with Löwdin's projections of the states", "program": "our DFT code", "known_error": "In our tests on 61 crystals, our DFT code and VASP agreed within 0.05 eV on a centre and 1 point on a share nine times in ten, but another choice of orbitals often changes a share by 10 to 60% of itself, and typically moves a centre by 0.1 eV, or by 0.3 for an early metal's d and 0.7 for a metal's p."}, "notes": ["Our DFT code projects the states on free atoms' orbitals, made orthogonal by Löwdin's method, and our own script averages over energy, so counts and shares are approximate.", "A shell's centre is the mean energy of the middle 80% of its filled states, over all its element's atoms, and its marks are the means around their 10% and 90% points. Its count includes its share of the bonds, so a formally empty shell has one too.", "Energies are from the Fermi level, and states are counted down to −12 eV. A shell may have gaps between its marks, so its centre is a mean and needn't be a level. Weight in a distant band can pull a mark far out, and the centre too.", "Densities of states are of both spins, and are converged to about 5%, except beside narrow peaks and in dips. Those at the Fermi level are averaged over about 0.1 eV, so beside a steep edge they take in its tail.", "The empty d shell of Sr is projected on for the shares, and not for the counts.", "The d shell of Sr is wide enough to take in part of the neighbours' states, so its weight at the Fermi level can be too high.", "These states are calculated without spin–orbit coupling, which would split Au 5d."], "caution": "Some of these results are doubtful; see the notes after them.", "structure": {"cell": {"a": 5.672, "c": 4.115}, "sites": [["Sr", "1a", 0, 0, 0], ["Cu", "2c", "1/3", "2/3", 0], ["Au", "3g", 0.5, 0, 0.5]], "relaxed_in": "r²SCAN", "starting_structure": "a calculated one from the Open Quantum Materials Database"}, "values": {"filled_shells": {"Cu 3d": {"electrons_per_atom": 9.8, "centre_eV": -2.73, "lower_mark_eV": -4.5, "upper_mark_eV": -2.1}, "Au 5d": {"electrons_per_atom": 9.8, "centre_eV": -4.94, "lower_mark_eV": -6.4, "upper_mark_eV": -2.9}}, "states_at_the_fermi_level_per_eV_per_atom": 0.45, "mean_states_per_eV_per_atom_in_ranges_from_the_fermi_level": {"−1.5 to 0 eV": 0.27, "−0.3 to 0 eV": 0.38, "0 to 0.3 eV": 0.4, "0 to 1.5 eV": 0.42}, "shares_at_the_fermi_level_percent": {"Sr 4d": 25, "Au 5d": 15, "Cu 3d": 8, "the rest": 52}, "states_at_the_fermi_level_per_eV_per_atom_of_its_element": {"Sr 4d": 0.67, "Cu 3d": 0.11, "Au 5d": 0.14}}, "ground_state": {"method": "r²SCAN", "program": "our DFT code", "energy_above_hull_meV_per_atom": 46, "magnetic_order": "none"}, "notes_on_the_results": {"notes": ["Within 1.5 eV of the Fermi level the density of states, per eV and atom and averaged over about 0.1 eV, is highest (0.46) at +0.05 eV. Within 1.5 eV of the Fermi level it is lowest (0.20) at −0.85 eV.", "The rest of the states lies in shells that aren't named, such as most elements' outer s, or in no orbital, as between the atoms. At the Fermi level it is so large that the named shells are a poor description. Most metals' empty p shells aren't projected on, so their neighbours' counts and shares take in part of that weight."]}, "run_times": {"this_property": ["Our DFT code, r²SCAN single point with density of states, 2 runs (6 atoms, 441 k-points, 3,136-point k-mesh for the density of states): 47 s each on 4 vCPUs (Intel Xeon).", "Of these, the runs added for the analysis of the shells (methods run: r²SCAN) used 3.1 vCPU-minutes.", "Of these, the runs added for the analysis of the Fermi level (methods run: r²SCAN) used 3.1 vCPU-minutes.", "A calculation may also rest on runs that weren't added for it."]}}